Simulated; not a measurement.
{"formula": "Mo3Te2Se4", "space_group": "P-6m2", "property": "electronic permittivity and Born charges", "method": {"name": "HSE06 perturbation theory, with the ions held, on the structure from r²SCAN+rVV10", "program": "dft", "known_error": "In our tests of HSE06 on 19 crystals without moments, the electronic permittivity was typically 2% from the measured one, and at worst 35% too low."}, "notes": ["The indices and the reflectance, at normal incidence, hold well below the gap and above the vibrations, and the polarisability is by Clausius and Mossotti's relation. A single permittivity is a mean over directions, and the single index and the reflectance follow from the mean electronic permittivity. The principal indices are listed lowest first, and the birefringence is their spread.", "Tensors have x along a and y in the plane of a and b, and a Born tensor is that of the atom at its site's listed position, with a row for each direction of the field. An element's sites are numbered in the structure's order.", "The structure's stability wasn't tested in HSE06.", "The values leave out spin–orbit coupling.", "The remaining notes are on the crystal's structure and ground state.", "Without spin–orbit coupling, a narrow gap in r²SCAN+rVV10 of a compound of Sb, Te, Hg or Tl can be too wide as well as too narrow."], "caution": "Some of these results are doubtful; see the notes after them.", "values": {"electronic_permittivity": 13.1, "refractive_index": 3.62, "principal_refractive_indices": [2.466, 4.07, 4.07], "birefringence": 1.604, "reflectance_below_the_gap": 0.321, "electronic_polarisability_Å3_per_formula_unit": 39.4, "electronic_permittivity_tensor": [[16.6, 0, 0], [0, 16.6, 0], [0, 0, 6.08]], "born_charges_e": [{"site": "Mo1", "mean": -2.49, "tensor": [[-3.34, 0, 0], [0, -3.34, 0], [0, 0, -0.79]]}, {"site": "Mo2", "mean": -1.41, "tensor": [[-1.73, 0, 0], [0, -1.73, 0], [0, 0, -0.77]]}, {"site": "Te", "mean": 1.23, "tensor": [[1.66, 0, 0], [0, 1.66, 0], [0, 0, 0.37]]}, {"site": "Se1", "mean": 0.72, "tensor": [[0.87, 0, 0], [0, 0.87, 0], [0, 0, 0.43]]}, {"site": "Se2", "mean": 0.7, "tensor": [[0.86, 0, 0], [0, 0.86, 0], [0, 0, 0.37]]}]}, "structure": {"cell": {"a": 3.379, "c": 20.831}, "sites": [["Mo", "1a", 0, 0, 0], ["Mo", "2h", "1/3", "2/3", 0.3294], ["Te", "2h", "1/3", "2/3", 0.0892], ["Se", "2g", 0, 0, 0.251], ["Se", "2g", 0, 0, 0.4078]], "relaxed_in": "r²SCAN+rVV10", "starting_structure": "a calculated one from the Alexandria database"}, "ground_state": {"method": "r²SCAN+rVV10", "program": "dft", "energy_above_hull_meV_per_atom": 37, "magnetic_order": "none"}, "notes_on_the_results": {"notes": ["Where the gap without exact exchange is narrow or closed, as it is here, HSE06's electronic permittivity can be far off.", "The remaining notes are on the crystal's structure and ground state.", "In a separate calculation of its elastic constants at 0 K, a strain lowered the structure's energy, so it came out mechanically unstable. These values are for it undistorted."]}, "run_times": {"this_property": ["HSE06 single point (9 atoms, 98 k-points): 56 s on 16 vCPUs (Intel Xeon).", "HSE06 DFPT permittivity and Born charges with their ground state (9 atoms, 98 k-points, further k-points of its own for the field's response): 3.1 min on 32 vCPUs (Intel Xeon).", "Together these used 1.9 vCPU-hours."]}}